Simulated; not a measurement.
{"formula": "SnSbSe3", "space_group": "P2_1/m", "property": "Mössbauer parameters", "of": {"nucleus": "121Sb"}, "method": {"name": "r²SCAN+rVV10", "program": "dft", "known_error": "In our tests its isomer shifts missed 16 measured ones by 0.5 mm/s on average, and its quadrupole couplings missed 83 measured ones of various elements, three of them Sb's, by 10% in the median."}, "notes": ["The parameters are for atoms at rest. Velocities are for the γ ray of 37.13 keV. The coupling is eQVzz, for the ground level's tabulated quadrupole moment Q of −543 mb (Stone, IAEA, INDC(NDS)-0833, 2021).", "The isomer shift is against InSb, from the density at the nucleus by a straight line that is fitted to the measured shifts of 16 sites. In our tests that line put InSb itself at +0.47 mm/s, and not at zero. How well it ranks similar crystals hasn't been tested.", "Spin–orbit coupling is left out, which can move the gradients at and beside Sn and Sb. In our tests it moved some heavy elements' by next to nothing, and Bi's in Bi₂Se₃ by over half.", "Where the asymmetry is near 1, the signs and Vzz's axis say little."], "caution": "The crystal's structure or ground state is in some doubt; see the notes after the results.", "values": {"sites": {"Sb": {"isomer_shift_mm_per_s": -6.62, "quadrupole_coupling_mm_per_s": 0.85, "Vzz_1e21_V_per_m2": -1.95, "asymmetry": 0.86, "Vzz_axis": "at 31° to its shortest bond (to Se)"}}}, "structure": {"cell": {"a": 6.93, "b": 3.993, "c": 9.661, "beta": 90.39}, "sites": [["Sn", "2e", 0.0813, 0.25, 0.1878], ["Sb", "2e", 0.4135, 0.25, 0.8027], ["Se", "2e", 0.0792, 0.25, 0.6496], ["Se", "2e", 0.4161, 0.25, 0.3517], ["Se", "2e", 0.7504, 0.25, 0.9983]], "relaxed_in": "r²SCAN+rVV10", "starting_structure": "a calculated one from the Alexandria database"}, "ground_state": {"method": "r²SCAN+rVV10", "program": "dft", "energy_above_hull_meV_per_atom": 45, "magnetic_order": "none"}, "notes_on_the_results": {"notes": ["By Löwdin's projections, Sb's valence shell holds 1.90 s and 2.51 p electrons, of which the p orbital along the axis of Vzz holds 0.85 electrons, and the two across it 0.83 each on average. These counts move charge from anions to cations, so they compare only between sites with like neighbours, and to about 0.03 electron. In our tests an imbalance of under 0.2 electron followed the gradient poorly. In a few test crystals an s electron was worth about −19 mm/s of shift, and a p electron +1.", "The remaining notes are on the crystal's structure and ground state.", "Learned potentials relaxed some other structures of this formula and put them higher, and DFT didn't calculate them, so one may still be lower."]}, "run_times": {"this_property": ["r²SCAN+rVV10 single point with electric field gradients, 2 runs (10 atoms): 25 s (700 k-points) and 42 s (1,512 k-points) on 16 vCPUs (AMD EPYC).", "r²SCAN+rVV10 single point (10 atoms, 336 k-points): 26 s on 16 vCPUs (AMD EPYC).", "Together these used 25 vCPU-minutes."]}}